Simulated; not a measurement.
{"property": "capture of carriers at a defect's level", "host": "rhombohedral LaAlO₃", "formula": "LaAlO3", "space_group": "R-3c", "defect": "Zn on a site of Al", "symbol": "Zn_Al", "level": "(+2/+1)", "series": ["Capture at the levels of Zn_Al in rhombohedral LaAlO₃", "Capture at the (+2/+1) level of Zn_Al in rhombohedral LaAlO₃, alone and with a neighbouring defect", "Capture at the (+2/+1) level of defects on a site of Al in rhombohedral LaAlO₃", "Capture at the (+2/+1) level of Zn on a cation's site, in several hosts"], "method": "Every value is calculated by DFT, and not measured, in our plane-wave PAW DFT code. Each is under its method's name: the screened hybrid HSE06; DD-r²SCAN, which is r²SCAN with a share of 1/ε∞ = 0.226 of unscreened exact exchange; the middle-range hybrid HISS; or plain r²SCAN, whose gap is too narrow. The cell has 160 sites, on r²SCAN's lattice, with one mean-value k-point and smooth cutoffs centred on 510 eV (HSE06 and HISS) and 540 eV (DD-r²SCAN and r²SCAN). Each charge's start came from a search of many sites, shapes and spins in r²SCAN and HSE06. HSE06 relaxed those starts. To find two states that a downhill path joins, one charge's structure is then given the other charge and relaxed. Each method relaxed both states at those spins, and followed each along the line through the minima, with closed shells kept unpolarised. Lower electronic states were searched for at both minima's structures, and not at the other points. The points take a looser SCF tolerance than the default, which moved a test's energy by under 0.2 meV. Where the carrier leaves its orbital on the defect, the difference of the two curves is extended as a straight line. Levels have Kumagai and Oba's correction (Phys. Rev. B 89, 195205), and count from that method's own band edges. The ions beyond the cell are added, as a second vibration that a point charge displaces, to the relaxation energies, Huang–Rhys factors, light, barriers and cross-sections. Cross-sections follow Alkauskas, Yan and Van de Walle (Phys. Rev. B 90, 075202), on each method's anharmonic curves. All take HSE06's electron–phonon coupling with the bands within 26 meV of the edge, uncorrected for the cell's charge, and a point charge's Sommerfeld factor at HSE06's harmonic mean mass. That analysis is by our own code. There is no spin–orbit coupling, dispersion term, vibrational entropy or narrowing of the gap by vibrations.", "lab_check": {"result": "This kind missed most of the marks that were set before it was compared with measurements. Only its levels passed. The figures are HSE06's, mostly for Si, Ge and GaN, and no gate oxide or silicon nitride was checked.", "levels": "Passed in HSE06 and DD-r²SCAN, and missed in the other two. 55 of 57 were found, and missed by 0.13 eV on average (10% of the gap), and by up to 0.67. DD-r²SCAN's missed by 0.13, HISS's by 0.18 and r²SCAN's by 0.28. Differences within a host missed by 0.14 eV, which is 90% of their mean size, though those over 0.2 eV had the right sign in 93% of pairs. The only three in oxides (Ga₂O₃ and ZnO) were all about 0.4 eV too shallow (34 to 71% of their depth). HSE06's gaps of GaN and AlN are 8% too narrow, and the other hybrids' 5 to 16% too wide. Oxides' gaps may be further off.", "relaxation_energies": "Missed. 20 were too large by 0.17 eV on average (53% of the measured mean), as an offset and not a factor, and the other hybrids' were larger still. In GaN about 0.07 eV of that comes from how the measured ones are defined. Changes within a host were good to 28%, and those over 0.1 eV had the right sign in 96% of pairs. Ten phonon energies were 37% too low, largely as they leave out the ions beyond the cell.", "light": "Missed. All 16 energies were too low, by 0.45 eV on average (17%; DD-r²SCAN's missed by 12% and HISS's by 11%) and by up to 1.3 in ZnO, though changes over 0.2 eV within a host all had the right sign. Ten widths in GaN were within 11% on average, but their order was unreliable.", "cross_sections": "Missed badly. 30 of 44 got a value. The 16 that release under three times their relaxation energy were off by a median factor of 10, and by up to 10⁵. The other 14 were off by a median factor of about 6,000, and by up to 10¹⁰ or more, nearly all too low, as were all 7 at attractive centres.", "barriers": "Missed. The cross-sections' own had a value for only 11, which missed by 0.02 eV on average, or as much as their size. Of the 16 classical barriers on the curves, 8 were under 0.1 eV, and the rest were 0.12 to 2.3 eV. So a high barrier or a small cross-section here doesn't show that the real capture is slow."}, "known_error": "A random sample, of 69 levels of 25 defects, was repeated in HSE06 in a cell about twice as large, at one k-point. In gaps over 2 eV the levels moved by 0.3% of the gap on average, the relaxation energies by 1.5% of their mean and the barriers by 5% of theirs. In narrower gaps those were 1.3%, 7% and 27%, the last mostly in a few cases. Cross-sections typically moved under twofold, but at worst by over 10⁵ (in Ge). By the later, fuller set of those repeats, about one in nine distances between the minima, and one in seven Huang–Rhys factors, moved by 10% or more. Searching 26 crossings in all coordinates changed their barriers by about 20% of their mean, and lowered 5 by over 0.1 eV. In a small cell, VASP's HSE06 repeated 172 sums of the two relaxation energies to 0.3% of their mean in the wider gaps, and to 0.5% in the narrower. In one more it ended in another electronic state, and was 55% higher. A barrier that rests on an extended curve is rough. Searching 47 defects again, with three times the random moves, found a state that was over 0.1 eV lower at 5 of their 154 stable charges (3%), all in oxides.", "definitions": "Q is the mass-weighted distance along the straight line from the higher charge's minimum (x = 0) to the lower's (x = 1). A charge's relaxation energy is its energy at the other's structure above its own minimum. Its phonon energy is from the cell's curvature along Q about that minimum, and its Huang–Rhys factor counts the phonons in its relaxation. A barrier on the curves is the least classical energy at which the two states meet, with the carrier at its band's edge. Tunnelling or a crossing off the line can make a real activation energy far lower, and a repulsive centre's field adds to it. Marcus's is (released − λ)²/4λ, for the mean relaxation energy λ, where the two are within twofold. A capture is inverted if it releases more than the final charge's relaxation energy. Light's energies are vertical ones, between the level and that band's edge. They're given where they lie in the gap and both charges keep the carrier on the defect, and don't show that it glows. A width is at half height, for a Gaussian. It takes one vibration along the line for all those in the cell, and so is narrower than they would give wherever soft and stiff ones both take part. A cross-section is for direct capture by many phonons alone, into one final structure, and is the coefficient over √(3kT/m), with the density-of-states mass. It leaves out capture through excited or hydrogen-like states, other vibrations, Auger capture and light, so a real one can be far larger. The carrier is taken to be in its band, though many oxides trap holes by themselves. A host's atom between the sites, with an empty site beside it, has sometimes just swung aside by about 1 Å, with its bonds whole. A small v is a vacancy.", "notes_with_values_in_HSE06_unless_they_name_another_method": ["Some of these results are doubtful; see the notes after them."], "band_gap_eV": {"HSE06": 5.47, "DD-r²SCAN": 6.24, "HISS": 6.16, "r²SCAN": 4.39}, "level_above_valence_band_eV": {"HSE06": 0.22, "DD-r²SCAN": 0.62, "HISS": 0.55}, "distance_between_the_minima_u½Å": {"HSE06": 2.58, "DD-r²SCAN": 2.62, "HISS": 2.76}, "longest_move_of_an_atom_Å": {"HSE06": 0.2, "DD-r²SCAN": 0.21, "HISS": 0.22}, "part_of_each_relaxation_energy_from_ions_beyond_the_cell_eV": 0.33, "states": [{"charge": 2, "net_spin_μB": 3, "structure_in_HSE06": "One Zn lies on a 6-fold site of Al, with 6 O at 1.94 to 2.12 Å.", "relaxation_is_a_rough_one_from_an_extended_curve_in": "HISS", "relaxation_energy_eV": {"HISS": 1.08}, "phonon_energy_meV": {"HISS": 31}, "Huang_Rhys_factor": {"HISS": 29.0}}, {"charge": 1, "net_spin_μB": 2, "structure_in_HSE06": "One Zn lies on a 6-fold site of Al, with 6 O at 1.95 to 2.14 Å.", "relaxation_energy_eV": {"HSE06": 0.78, "DD-r²SCAN": 0.82, "HISS": 0.81}, "phonon_energy_meV": {"HISS": 36}, "Huang_Rhys_factor": {"HISS": 18.0}}], "electron_capture": {"reaction": "Zn_Al(+2) + e⁻ → Zn_Al(+1)", "centre": "attractive", "energy_released_eV": {"HSE06": 5.24, "DD-r²SCAN": 5.62, "HISS": 5.61}, "barrier_rests_on_an_extended_curve_in": "HISS", "barrier_on_the_curves_eV": {"HISS": "over 2.5"}, "Marcus's_barrier_eV": {"HISS": "over 2.5"}, "emitted_light_eV": {"HSE06": 4.46, "DD-r²SCAN": 4.8, "HISS": 4.79}}, "hole_capture": {"reaction": "Zn_Al(+1) + h⁺ → Zn_Al(+2)", "centre": "repulsive", "energy_released_eV": {"HSE06": 0.22, "DD-r²SCAN": 0.62, "HISS": 0.55}, "barrier_rests_on_an_extended_curve_in": "HISS", "barrier_on_the_curves_eV": {"HISS": 0.08}, "Marcus's_barrier_eV": {"HISS": 0.04}, "absorbed_light_that_frees_the_carrier_eV": {"HSE06": 1.0, "DD-r²SCAN": 1.45, "HISS": 1.37}}, "agreement_between_methods": {"the_level_lies": {"in the gap's lower half": "HSE06, DD-r²SCAN and HISS"}}, "atoms_in_HSE06": {"orbital_that_takes_the_carrier": "By Löwdin's projections at x = 0 and one k-point, which can make like atoms differ, it has 16% on O3 (mostly p), 16% on O4 (mostly p), 14% on O2 (mostly p), 14% on O1 (mostly p) and 13% on Zn1 (mostly d), and 4% on the half of the atoms that is furthest from the defect.", "bonds_and_near_distances_that_change_most_Å_from_+2_to_+1": ["O6–O7 2.30 → 2.62", "La2–O6 2.965 → 2.736", "La1–O6 3.135 → 2.970", "La4–O7 2.747 → 2.601", "O7–La5 2.590 → 2.464", "La3–O8 2.738 → 2.853", "O6–Zn1 2.124 → 2.009"], "columns": "atom | place at x = 0, in Å from the defect's middle | move to x = 1, in Å | moments at x = 0 and 1, in μB | Bader charges likewise", "nearest_atoms": ["Zn1 | 0.00 0.00 0.00 | 0.02 0.02 0.00 | 0.20 0.19 | 1.48 1.48", "O1 | 1.25 -0.98 1.12 | -0.04 -0.02 0.05 | 0.18 0.17 | -1.38 -1.38", "O2 | -1.24 0.98 -1.12 | -0.04 -0.01 0.02 | 0.18 0.16 | -1.38 -1.39", "O3 | 0.33 1.63 1.00 | -0.06 0.00 0.08 | 0.20 0.15 | -1.35 -1.39", "O4 | -0.33 -1.63 -1.00 | 0.01 0.01 0.00 | 0.19 0.21 | -1.35 -1.35", "O5 | -1.57 -0.46 1.36 | 0.00 0.00 0.00 | 0.41 0.44 | -1.21 -1.18", "O6 | 1.57 0.46 -1.36 | -0.03 0.10 0.17 | 0.41 0.01 | -1.21 -1.50", "La1 | -0.01 3.16 -1.10 | 0.03 -0.04 0.01 | 0.00 0.00 | 2.21 2.20", "La2 | 2.76 1.56 1.12 | -0.05 0.00 -0.04 | 0.00 0.00 | 2.20 2.20", "La3 | 2.75 -1.65 -1.06 | -0.03 0.09 -0.04 | 0.00 0.00 | 2.20 2.20", "O7 | 2.83 0.01 -3.23 | 0.09 0.02 -0.12 | 0.39 0.00 | -1.30 -1.59", "O8 | 4.12 -4.02 -1.08 | 0.00 -0.02 -0.02 | 0.00 0.00 | -1.59 -1.59", "La4 | 2.67 1.57 -5.49 | 0.01 -0.03 0.03 | 0.00 0.00 | 2.20 2.20", "La5 | 5.42 0.00 -3.26 | -0.04 0.00 -0.02 | 0.01 0.00 | 2.21 2.20", "O9 | 4.09 -0.88 -5.39 | 0.03 -0.09 -0.11 | 0.05 0.00 | -1.57 -1.59"]}, "host_crystal": {"primitive_cell_Å": ["-2.6844 1.5498 4.3704", "-2.6844 -1.5498 -4.3704", "0.0000 -3.0997 4.3704"], "supercell_matrix": [[-1, 1, -1], [-1, 1, 3], [3, 1, -1]], "nearest_image_Å": 13.1, "means_over_directions_in_r²SCAN": {"optical_permittivity": 4.42, "static_permittivity": 27.1, "mean_longitudinal_optical_phonon_meV": 78}, "masses_of_one_band_and_valley_in_HSE06": {"electron": {"density_of_states": 0.57, "harmonic_mean": 0.56}, "hole": {"density_of_states": 2.6, "harmonic_mean": 1.6}}}, "notes_on_the_results": {"notes_with_values_in_HSE06_unless_they_name_another_method": ["When the lowest Zn_Al(+2) was given an electron, it relaxed to a state 0.07 eV above the lowest Zn_Al(+1).", "In HSE06 and DD-r²SCAN the two states didn't keep one localised orbital and their own minima along the line, so there are no curves.", "In HISS the carrier changes its orbital on the defect between the minima. The curves keep to one orbital, so barriers beyond that change are less sure.", "In r²SCAN a carrier spread over the cell on relaxing, so there are no values."]}, "run_times": ["HSE06 relaxation and search for lower electronic states in our DFT code, 4 runs (160 atoms): 31 to 49 s each on one H100.", "HSE06 in our DFT code: both charges' relaxations, the points of both curves, and the searches for lower electronic states (160 atoms): 252 s on one H100.", "HSE06 relaxation of the perfect supercell, and band edges in the primitive cell, in our DFT code (160 atoms): 13 s on one H100.", "HSE06 electron–phonon couplings with the band edges in our DFT code (160 atoms): 108 s on one H100.", "DD-r²SCAN in our DFT code: both charges' relaxations, the points of both curves, and the searches for lower electronic states (160 atoms): 331 s on one H100.", "DD-r²SCAN relaxation of the perfect supercell, and band edges in the primitive cell, in our DFT code (160 atoms): 14 s on one H100.", "HISS in our DFT code: both charges' relaxations, the points of both curves, and the searches for lower electronic states (160 atoms): 298 s on one H100.", "HISS relaxation of the perfect supercell, and band edges in the primitive cell, in our DFT code (160 atoms): 25 s on one H100.", "r²SCAN in our DFT code: both charges' relaxations, the points of both curves, and the searches for lower electronic states (160 atoms): 1,010 s on 32 vCPUs (Intel Xeon 6975P-C).", "r²SCAN relaxation of the perfect supercell, and band edges in the primitive cell, in our DFT code (160 atoms): 40 s on 32 vCPUs (Intel Xeon)."]}